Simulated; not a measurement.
{"series": "H going under Pt(111)", "what_changes": "the coverage", "about": "These values are gathered from the members' own records, and the series may have further members that aren't given here. A pair of members is compared in the methods that have both. The methods disagree on it if two put it in opposite orders, each by more than any stated margin, and it's otherwise too close to tell if one is within that margin. Signs are counted likewise. A percentage is null where the mean size is within the margin. Agreement between methods doesn't show that they're right.", "quantities": [{"quantity": "the shallow state's energy over that on the face, in eV", "methods_and_checks": ["Plane-wave PAW DFT in VASP 6.6.1, with its usual datasets at 450 eV. rev-vdW-DF2 made the structures, from the proposals of the learned potential PET-MAD. RPBE, BEEF-vdW and r²SCAN+rVV10 are single points on those, with all lengths scaled to each one's own lattice. The face is an ideal one, in a small cell with no other defect, and energies are electronic unless they say otherwise. The shallow zone is the first 2 to 3 Å under the face, and the deep one the next as many. The values are for one atom going under, while any others stay on the face. Our check against measurements, mostly quoted ones, had only lone atoms in pure metals, with no halogen and only two on a lattice site. It added the interstitials' zero-point energies. For the deepest H's energy against the enthalpy of solution in the bulk, in 14 cases (H), rev-vdW-DF2 was off by a mean 0.11 eV (24% of their mean size), and by 21% in the changes between them, which met our mark. The first figure is 42% in RPBE, 52% in BEEF-vdW and 23% in r²SCAN+rVV10. For the face's state against the deepest, beside the enthalpy of segregation, in 15 cases (C, S, Si and H), rev-vdW-DF2 was off by a mean 0.29 eV (23% of their mean size), and by 56% in the changes between them, which missed our mark. The first figure is 25% in RPBE, 25% in BEEF-vdW and 30% in r²SCAN+rVV10. Those on a lattice site were off by 0.70 eV (50%) and 0.75 eV (79%), against measurements that we had marked beforehand as weak. For the barriers against measured ones, most of which are of diffusion in the bulk and were set beside the inner hop's, in 15 cases (C, H, N and O), rev-vdW-DF2 was off by a mean 0.24 eV (18% of their mean size), and by 34% in the changes between them, which missed our mark. The first figure is 17% in RPBE, 19% in BEEF-vdW and 19% in r²SCAN+rVV10."], "members": [{"member": "2.1 on each nm²", "rev-vdW-DF2": 0.85, "RPBE": 0.77, "BEEF-vdW": 0.78, "r²SCAN+rVV10": 0.88}, {"member": "10.6 on each nm²", "rev-vdW-DF2": 0.75, "RPBE": 0.66, "BEEF-vdW": 0.7, "r²SCAN+rVV10": 0.77}, {"member": "14.8 on each nm²", "rev-vdW-DF2": 0.65, "RPBE": 0.6, "BEEF-vdW": 0.6, "r²SCAN+rVV10": 0.68}], "agreement": {"margin": 0.05, "all methods": {"on_each_member's_sign": {"agree": 3, "disagree": 0}, "on_each_pair's_order": {"agree": 3, "disagree": 0}}, "RPBE against rev-vdW-DF2": {"on_each_member's_sign": {"agree": 3, "disagree": 0}, "on_each_pair's_order": {"agree": 3, "disagree": 0}, "mean_difference": -0.0733, "mean_absolute_difference_as_percent_of_the_mean_size": 9.8, "mean_absolute_difference_in_changes_between_members_as_percent_of_their_mean_size": 20.0}, "BEEF-vdW against rev-vdW-DF2": {"on_each_member's_sign": {"agree": 3, "disagree": 0}, "on_each_pair's_order": {"agree": 3, "disagree": 0}, "mean_difference": -0.0567, "mean_absolute_difference_as_percent_of_the_mean_size": 7.6, "mean_absolute_difference_in_changes_between_members_as_percent_of_their_mean_size": 10.0}, "r²SCAN+rVV10 against rev-vdW-DF2": {"on_each_member's_sign": {"agree": 3, "disagree": 0}, "on_each_pair's_order": {"agree": 3, "disagree": 0}, "mean_difference": 0.0267, "mean_absolute_difference_as_percent_of_the_mean_size": 3.6, "mean_absolute_difference_in_changes_between_members_as_percent_of_their_mean_size": 5.0}}}, {"quantity": "the deep state's energy over that on the face, in eV", "methods_and_checks": ["Plane-wave PAW DFT in VASP 6.6.1, with its usual datasets at 450 eV. rev-vdW-DF2 made the structures, from the proposals of the learned potential PET-MAD. RPBE, BEEF-vdW and r²SCAN+rVV10 are single points on those, with all lengths scaled to each one's own lattice. The face is an ideal one, in a small cell with no other defect, and energies are electronic unless they say otherwise. The shallow zone is the first 2 to 3 Å under the face, and the deep one the next as many. The values are for one atom going under, while any others stay on the face. Our check against measurements, mostly quoted ones, had only lone atoms in pure metals, with no halogen and only two on a lattice site. It added the interstitials' zero-point energies. For the deepest H's energy against the enthalpy of solution in the bulk, in 14 cases (H), rev-vdW-DF2 was off by a mean 0.11 eV (24% of their mean size), and by 21% in the changes between them, which met our mark. The first figure is 42% in RPBE, 52% in BEEF-vdW and 23% in r²SCAN+rVV10. For the face's state against the deepest, beside the enthalpy of segregation, in 15 cases (C, S, Si and H), rev-vdW-DF2 was off by a mean 0.29 eV (23% of their mean size), and by 56% in the changes between them, which missed our mark. The first figure is 25% in RPBE, 25% in BEEF-vdW and 30% in r²SCAN+rVV10. Those on a lattice site were off by 0.70 eV (50%) and 0.75 eV (79%), against measurements that we had marked beforehand as weak. For the barriers against measured ones, most of which are of diffusion in the bulk and were set beside the inner hop's, in 15 cases (C, H, N and O), rev-vdW-DF2 was off by a mean 0.24 eV (18% of their mean size), and by 34% in the changes between them, which missed our mark. The first figure is 17% in RPBE, 19% in BEEF-vdW and 19% in r²SCAN+rVV10."], "members": [{"member": "2.1 on each nm²", "rev-vdW-DF2": 1.13, "RPBE": 1.05, "BEEF-vdW": 1.04, "r²SCAN+rVV10": 1.21}, {"member": "10.6 on each nm²", "rev-vdW-DF2": 0.91, "RPBE": 0.81, "BEEF-vdW": 0.82, "r²SCAN+rVV10": 0.92}, {"member": "14.8 on each nm²", "rev-vdW-DF2": 0.8, "RPBE": 0.72, "BEEF-vdW": 0.71, "r²SCAN+rVV10": 0.81}], "agreement": {"margin": 0.05, "all methods": {"on_each_member's_sign": {"agree": 3, "disagree": 0}, "on_each_pair's_order": {"agree": 3, "disagree": 0}}, "RPBE against rev-vdW-DF2": {"on_each_member's_sign": {"agree": 3, "disagree": 0}, "on_each_pair's_order": {"agree": 3, "disagree": 0}, "mean_difference": -0.0867, "mean_absolute_difference_as_percent_of_the_mean_size": 9.2, "mean_absolute_difference_in_changes_between_members_as_percent_of_their_mean_size": 6.1}, "BEEF-vdW against rev-vdW-DF2": {"on_each_member's_sign": {"agree": 3, "disagree": 0}, "on_each_pair's_order": {"agree": 3, "disagree": 0}, "mean_difference": -0.09, "mean_absolute_difference_as_percent_of_the_mean_size": 9.5, "mean_absolute_difference_in_changes_between_members_as_percent_of_their_mean_size": 0.0}, "r²SCAN+rVV10 against rev-vdW-DF2": {"on_each_member's_sign": {"agree": 3, "disagree": 0}, "on_each_pair's_order": {"agree": 3, "disagree": 0}, "mean_difference": 0.0333, "mean_absolute_difference_as_percent_of_the_mean_size": 3.5, "mean_absolute_difference_in_changes_between_members_as_percent_of_their_mean_size": 21.2}}}, {"quantity": "the barrier from the face to the shallow state, in eV", "methods_and_checks": ["Plane-wave PAW DFT in VASP 6.6.1, with its usual datasets at 450 eV. rev-vdW-DF2 made the structures, from the proposals of the learned potential PET-MAD. RPBE, BEEF-vdW and r²SCAN+rVV10 are single points on those, with all lengths scaled to each one's own lattice. The face is an ideal one, in a small cell with no other defect, and energies are electronic unless they say otherwise. The shallow zone is the first 2 to 3 Å under the face, and the deep one the next as many. The values are for one atom going under, while any others stay on the face. Our check against measurements, mostly quoted ones, had only lone atoms in pure metals, with no halogen and only two on a lattice site. It added the interstitials' zero-point energies. For the deepest H's energy against the enthalpy of solution in the bulk, in 14 cases (H), rev-vdW-DF2 was off by a mean 0.11 eV (24% of their mean size), and by 21% in the changes between them, which met our mark. The first figure is 42% in RPBE, 52% in BEEF-vdW and 23% in r²SCAN+rVV10. For the face's state against the deepest, beside the enthalpy of segregation, in 15 cases (C, S, Si and H), rev-vdW-DF2 was off by a mean 0.29 eV (23% of their mean size), and by 56% in the changes between them, which missed our mark. The first figure is 25% in RPBE, 25% in BEEF-vdW and 30% in r²SCAN+rVV10. Those on a lattice site were off by 0.70 eV (50%) and 0.75 eV (79%), against measurements that we had marked beforehand as weak. For the barriers against measured ones, most of which are of diffusion in the bulk and were set beside the inner hop's, in 15 cases (C, H, N and O), rev-vdW-DF2 was off by a mean 0.24 eV (18% of their mean size), and by 34% in the changes between them, which missed our mark. The first figure is 17% in RPBE, 19% in BEEF-vdW and 19% in r²SCAN+rVV10."], "members": [{"member": "2.1 on each nm²", "rev-vdW-DF2": 0.93, "RPBE": 0.86, "BEEF-vdW": 0.87, "r²SCAN+rVV10": 1.0}, {"member": "10.6 on each nm²", "rev-vdW-DF2": 0.87, "RPBE": 0.8, "BEEF-vdW": 0.82, "r²SCAN+rVV10": 0.93}, {"member": "14.8 on each nm²", "rev-vdW-DF2": 0.9, "RPBE": 0.84, "BEEF-vdW": 0.82, "r²SCAN+rVV10": 0.94}], "agreement": {"margin": 0.05, "all methods": {"on_each_member's_sign": {"agree": 3, "disagree": 0}, "on_each_pair's_order": {"agree": 0, "disagree": 0, "too_close_to_tell": 3}}, "RPBE against rev-vdW-DF2": {"on_each_member's_sign": {"agree": 3, "disagree": 0}, "on_each_pair's_order": {"agree": 1, "disagree": 0, "too_close_to_tell": 2}, "mean_difference": -0.0667, "mean_absolute_difference_as_percent_of_the_mean_size": 7.4, "mean_absolute_difference_in_changes_between_members_as_percent_of_their_mean_size": null}, "BEEF-vdW against rev-vdW-DF2": {"on_each_member's_sign": {"agree": 3, "disagree": 0}, "on_each_pair's_order": {"agree": 0, "disagree": 0, "too_close_to_tell": 3}, "mean_difference": -0.0633, "mean_absolute_difference_as_percent_of_the_mean_size": 7.0, "mean_absolute_difference_in_changes_between_members_as_percent_of_their_mean_size": null}, "r²SCAN+rVV10 against rev-vdW-DF2": {"on_each_member's_sign": {"agree": 3, "disagree": 0}, "on_each_pair's_order": {"agree": 1, "disagree": 0, "too_close_to_tell": 2}, "mean_difference": 0.0567, "mean_absolute_difference_as_percent_of_the_mean_size": 6.3, "mean_absolute_difference_in_changes_between_members_as_percent_of_their_mean_size": null}}}, {"quantity": "the barrier from the shallow state to the deep state, in eV", "methods_and_checks": ["Plane-wave PAW DFT in VASP 6.6.1, with its usual datasets at 450 eV. rev-vdW-DF2 made the structures, from the proposals of the learned potential PET-MAD. RPBE, BEEF-vdW and r²SCAN+rVV10 are single points on those, with all lengths scaled to each one's own lattice. The face is an ideal one, in a small cell with no other defect, and energies are electronic unless they say otherwise. The shallow zone is the first 2 to 3 Å under the face, and the deep one the next as many. The values are for one atom going under, while any others stay on the face. Our check against measurements, mostly quoted ones, had only lone atoms in pure metals, with no halogen and only two on a lattice site. It added the interstitials' zero-point energies. For the deepest H's energy against the enthalpy of solution in the bulk, in 14 cases (H), rev-vdW-DF2 was off by a mean 0.11 eV (24% of their mean size), and by 21% in the changes between them, which met our mark. The first figure is 42% in RPBE, 52% in BEEF-vdW and 23% in r²SCAN+rVV10. For the face's state against the deepest, beside the enthalpy of segregation, in 15 cases (C, S, Si and H), rev-vdW-DF2 was off by a mean 0.29 eV (23% of their mean size), and by 56% in the changes between them, which missed our mark. The first figure is 25% in RPBE, 25% in BEEF-vdW and 30% in r²SCAN+rVV10. Those on a lattice site were off by 0.70 eV (50%) and 0.75 eV (79%), against measurements that we had marked beforehand as weak. For the barriers against measured ones, most of which are of diffusion in the bulk and were set beside the inner hop's, in 15 cases (C, H, N and O), rev-vdW-DF2 was off by a mean 0.24 eV (18% of their mean size), and by 34% in the changes between them, which missed our mark. The first figure is 17% in RPBE, 19% in BEEF-vdW and 19% in r²SCAN+rVV10."], "members": [{"member": "10.6 on each nm²", "rev-vdW-DF2": 0.24, "RPBE": 0.21, "BEEF-vdW": 0.19, "r²SCAN+rVV10": 0.23}, {"member": "14.8 on each nm²", "rev-vdW-DF2": 0.22, "RPBE": 0.19, "BEEF-vdW": 0.17, "r²SCAN+rVV10": 0.21}], "agreement": {"margin": 0.05, "all methods": {"on_each_member's_sign": {"agree": 2, "disagree": 0}, "on_each_pair's_order": {"agree": 0, "disagree": 0, "too_close_to_tell": 1}}, "RPBE against rev-vdW-DF2": {"on_each_member's_sign": {"agree": 2, "disagree": 0}, "on_each_pair's_order": {"agree": 0, "disagree": 0, "too_close_to_tell": 1}, "mean_difference": -0.03, "mean_absolute_difference_as_percent_of_the_mean_size": 13.0, "mean_absolute_difference_in_changes_between_members_as_percent_of_their_mean_size": null}, "BEEF-vdW against rev-vdW-DF2": {"on_each_member's_sign": {"agree": 2, "disagree": 0}, "on_each_pair's_order": {"agree": 0, "disagree": 0, "too_close_to_tell": 1}, "mean_difference": -0.05, "mean_absolute_difference_as_percent_of_the_mean_size": 21.7, "mean_absolute_difference_in_changes_between_members_as_percent_of_their_mean_size": null}, "r²SCAN+rVV10 against rev-vdW-DF2": {"on_each_member's_sign": {"agree": 2, "disagree": 0}, "on_each_pair's_order": {"agree": 0, "disagree": 0, "too_close_to_tell": 1}, "mean_difference": -0.01, "mean_absolute_difference_as_percent_of_the_mean_size": 4.3, "mean_absolute_difference_in_changes_between_members_as_percent_of_their_mean_size": null}}}]}